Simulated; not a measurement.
{"formula": "RbCrMo2O8", "space_group": "P-3m1", "property": "band gap and magnetic moments under pressure", "method": {"name": "r²SCAN+U (U = 1 eV on Cr and 2.7 eV on Mo), from cells of slightly less and more volume with the shape and atoms relaxed, at 0 K", "program": "dft", "known_error": "In our tests of r²SCAN on nine mostly stiff crystals without moments, the gap's dE/d ln V was on average 1.0 eV from the measured one and its dE/dP 7 meV per GPa, though a soft crystal's error per GPa can be many times that, and those tests say nothing of a magnet's slopes."}, "notes": ["The remaining notes are on the crystal's structure and ground state.", "In our tests on oxides, the gap in r²SCAN with a U missed measured ones by 0.5 eV on average, and was about as often too wide as too narrow.", "r²SCAN+U can choose the wrong magnetic order, or give one to a crystal that really has none."], "caution": "Some of these results are doubtful; see the notes after them.", "structure": {"cell": {"a": 5.664, "c": 7.447}, "sites": [["Rb", "1a", 0, 0, 0], ["Cr", "1b", 0, 0, 0.5], ["Mo", "2d", "1/3", "2/3", 0.2709], ["O", "2d", "1/3", "2/3", 0.0395], ["O", "6i", 0.161, 0.839, 0.3447]], "relaxed_in": "r²SCAN+U (U = 1 eV on Cr and 2.7 eV on Mo)", "starting_structure": "a calculated one from the Open Quantum Materials Database"}, "values": {"gap_slope_with_pressure_meV_per_GPa": -17.9, "gap_slope_with_log_volume_eV": 0.51, "least_direct_gap_slope_with_log_volume_eV": 0.44, "log_moment_slope_with_log_volume": 0.04, "hydrostatic_bulk_modulus_GPa": 28.4}, "ground_state": {"method": "r²SCAN+U", "program": "dft", "energy_above_hull_meV_per_atom": 0, "band_gap_eV": 2.97, "magnetic_order": "antiferromagnetic"}, "notes_on_the_results": {"notes": ["With 2% less and more volume (steps of 0.02 in ln V), and the shape and atoms relaxed, in the same magnetic order, the pressure changes by +0.62 and −0.51 GPa, which is a bulk modulus of 28.4 GPa. Each 1% of volume changes a by 0.10% and c by 0.81%.", "The r²SCAN+U gap changes by −11 meV when squeezed and by +9 meV when stretched, so dE/d ln V is 0.51 eV and dE/dP is −17.9 meV per GPa.", "The least direct gap changes by −9 meV when squeezed and by +8 meV when stretched, so its dE/d ln V is 0.44 eV and its dE/dP is −15.4 meV per GPa.", "The integral of the spin density's size, which is 0.26 μB per atom, changes by −0.09% when squeezed and by +0.08% when stretched, so d ln m/d ln V is 0.04.", "Its elastic constants didn't settle whether the structure is mechanically stable, and these results are for it with its symmetry kept.", "A slope of under 1 eV in the volume is within the method's error, so even its sign is unsure."]}, "run_times": {"this_property": ["r²SCAN+U relaxation in a fixed cell, 7 runs (24 atoms, 108 k-points, spin-polarised): from 51 s (5 steps) to 1.8 min (6 steps) on 16 vCPUs (Intel Xeon), summing to 9.1 min.", "r²SCAN+U single point with band energies, 3 runs (24 atoms, 108 k-points, bands at 50 k-points, spin-polarised): 29 to 84 s each on 16 vCPUs (Intel Xeon), summing to 2.4 min.", "Together these used 3.1 vCPU-hours."]}}